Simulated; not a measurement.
{"formula": "Rb2Y2Te3Se", "space_group": "P3m1", "property": "relaxed structure and formation energy", "method": {"name": "r²SCAN+rVV10", "program": "dft"}, "notes": ["A learned potential took the relaxation's first steps, and DFT finished it. No distortion of lower symmetry was looked for, except any that an order of spins or orbitals brings, so the crystal may be unstable against one.", "The values with spin–orbit coupling rest on a further run, with no atom moved. All the others leave it out.", "The hull is built from a list of measured and predicted phases of these elements, in the same method. Most of those were relaxed by a learned potential and then loosely by DFT, which in a few left the potential's cell as it was.", "In our tests the cohesive energies of 22 transition metals missed by 0.4 eV per atom on average, and a compound carries its elements' errors in proportion.", "A label such as Rb1 counts that element's sites, in the structure's order.", "Our list of phases has no other structure of this formula, so none was compared.", "The gap in r²SCAN+rVV10 is typically 20 to 30% too narrow, by our tests.", "With spin–orbit coupling a gap in r²SCAN+rVV10 is usually too narrow, so it needn't be nearer the real one than the gap without."], "structure": {"cell": {"a": 4.403, "c": 16.685}, "sites": [["Rb", "1a", 0, 0, 0], ["Rb", "1b", "1/3", "2/3", 0.4863], ["Y", "1c", "2/3", "1/3", 0.2286], ["Y", "1c", "2/3", "1/3", 0.7432], ["Te", "1a", 0, 0, 0.334], ["Te", "1a", 0, 0, 0.6388], ["Te", "1b", "1/3", "2/3", 0.8476], ["Se", "1b", "1/3", "2/3", 0.141]], "relaxed_in": "r²SCAN+rVV10", "before_relaxation": {"source": "a calculated one from the Open Quantum Materials Database", "space_group": "P3m1", "cell": {"a": 4.437, "c": 16.839}, "sites": [["Rb", "1a", 0, 0, 0], ["Rb", "1b", "1/3", "2/3", 0.4853], ["Y", "1c", "2/3", "1/3", 0.2291], ["Y", "1c", "2/3", "1/3", 0.7414], ["Te", "1a", 0, 0, 0.3343], ["Te", "1a", 0, 0, 0.6374], ["Te", "1b", "1/3", "2/3", 0.8457], ["Se", "1b", "1/3", "2/3", 0.1416]]}}, "values": {"formation_energy_eV_per_atom": -1.741, "energy_above_hull_meV_per_atom": 14, "cohesive_energy_eV_per_atom": 4.31, "band_gap_eV": 1.53, "gap_is_direct": false, "least_direct_gap_eV": 2.39, "density_g_per_cm3": 4.81, "volume_Å3_per_atom": 35.01, "magnetic_order": "none", "formation_energy_with_spin_orbit_eV_per_atom": -1.735, "band_gap_with_spin_orbit_eV": 1.25, "least_direct_gap_with_spin_orbit_eV": 2.1, "dimensions_of_bonding": 3, "is_polar": true, "nearest_neighbours_Å": {"Y–Se": 2.93, "Y–Te": 3.08, "Rb–Se": 3.46, "Rb–Te": 3.59}, "neighbours": {"Rb1": "3 Se at 3.46 Å and 3 Te at 3.60 Å [RbSe₃Te₃ trigonal prism]", "Rb2": "6 Te (3 at 3.59 and 3 at 3.60 Å) [RbTe₆ trigonal prism]", "Y1": "3 Se at 2.93 Å and 3 Te at 3.09 Å [YSe₃Te₃ octahedron, angles 86 to 97°]", "Y2": "6 Te at 3.08 Å [YTe₆ octahedron]", "Te1, Te2 and Te3": "3 Y at 3.08 to 3.09 Å and 3 Rb at 3.59 to 3.60 Å", "Se": "3 Y at 2.93 Å and 3 Rb at 3.46 Å"}, "lowest_mixture_of_other_formulas": [{"formula": "RbYTe2", "space_group": "R-3m", "share_of_atoms": 0.75, "formation_energy_eV_per_atom": -1.66, "structure_is_by_analogy": true}, {"formula": "RbYSe2", "space_group": "R-3m", "share_of_atoms": 0.25, "formation_energy_eV_per_atom": -2.043, "structure_is_by_analogy": true}], "energy_above_that_mixture_meV_per_atom": 14}, "notes_on_the_results": {"notes": ["Through its 3 Te and 3 Se, Y1 shares edges with 6 Y. Through its 6 Te, Y2 shares edges with 6 Y. That count leaves out Rb.", "The formation energy is relative to bcc Rb, hcp Y (ferromagnetic in r²SCAN+rVV10, unlike the real metal; the moments lower that metal by about 40 meV per Y atom), trigonal Te and trigonal Se.", "No moments survive from a start with parallel spins.", "The band gap is indirect, from Γ to M. The least direct gap lies at Γ."], "on_the_method": {"known_error": "On compounds with a large volume per atom in our tests, it missed measured formation enthalpies by 0.06 eV per atom and volumes by 1.7% on average. Its competing phases and elements may have used any of our builds. Put on one zero, their energies agreed within 0.13 meV per atom in nine of ten, but about one magnetic run in fifty ended in another state."}}, "run_times": {"relaxation_and_ground_state": ["The learned potential PET-MAD, first guess at the structure, which DFT may not use (8 atoms): 9 s on 4 vCPUs (AMD EPYC).", "r²SCAN+rVV10 single point, 2 runs (8 atoms, 36 k-points): 14 s and 20 s (spin-polarised) on 4 vCPUs (Intel Xeon).", "r²SCAN+rVV10 relaxation (8 atoms, 36 k-points, 6 steps): 36 s on 4 vCPUs (Intel Xeon).", "r²SCAN+rVV10 relaxation (8 atoms, 225 k-points, 4 steps): 6 s on 16 vCPUs (AMD EPYC).", "r²SCAN+rVV10 single point with band energies, 3 runs (8 atoms, 36 k-points): from 12 s (bands at 12 k-points) to 24 s (bands at 27 k-points) on 4 vCPUs (Intel Xeon), summing to 56 s.", "r²SCAN+rVV10+SOC single point with band energies, 2 runs (8 atoms, 36 k-points): 7 s (with a search for the band edges over many further k-points) and 17 s (bands at 10 k-points) on 16 vCPUs.", "Together these used 17 vCPU-minutes."]}}